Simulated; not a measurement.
{"formula": "LaYO3", "space_group": "Pnma", "property": "point defect", "of": {"defect": "interstitial H"}, "method": {"name": "HSE06 supercell at one k-point, with the atoms relaxed from where r²SCAN left them after a search in PBEsol, and corrected for its size, with r²SCAN's changes of energy in a larger supercell of 200 atoms", "program": "VASP 6.6.1, with our DFT code for the band gap and the permittivities, and pydefect 0.10.1 for the correction", "known_error": "Hydrogen's levels were 0.09 eV from measured ones on average in eight semiconductors, though in wide gaps it came out deep where a shallow state is also seen; those tests had no larger supercell and no relaxation in the hybrid."}, "notes": ["Charges from +1 to −3 were calculated, in a supercell of 80 atoms whose images lie 11.8 Å apart. There, at one mean-value k-point, away from Γ, VASP relaxed 34 defect structures with PBEsol, and then, with r²SCAN, the best at each charge that the defect held. A relaxation stops, often at its first step in the second functional, once it is predicted to gain under 4 meV more in the first or 8 meV in the second, and that gain is counted. One that runs out of steps may have up to 50 meV left. The size correction (after Kumagai and Oba) uses a static permittivity of 29 to 58 by axis.", "The study in r²SCAN has these doubts. A charge more negative than −1 would be unusual for this defect, and isn't counted. Its last electrons may be trapped on the host's atoms beside it. Whether a charge more negative than −1 is stable isn't known, since that turns on an energy that this method can't give. The hybrid started only from its structures, so a level beside a charge of −2 isn't settled here either.", "Only its likeliest places were calculated, so a lower one may have been missed. Only the nearest neighbours are listed, so longer bonds may be left out.", "The remaining notes are on the crystal's structure and ground state.", "The gap in r²SCAN is typically 20 to 30% too narrow, by our tests."], "caution": "Some of these results are doubtful; see the notes after them.", "structure": {"cell": {"a": 6.089, "b": 8.526, "c": 5.884}, "sites": [["La", "4c", 0.049, 0.25, 0.4843], ["Y", "4a", 0, 0, 0], ["O", "4c", 0.4405, 0.25, 0.6296], ["O", "8d", 0.1937, 0.569, 0.692]], "relaxed_in": "r²SCAN", "starting_structure": "a calculated one from the Materials Project"}, "values": {"host_band_gap_eV": 6.33, "stable_charges": [1, -1], "further_charges_may_be_stable": true, "transition_levels": [{"charges": "+1/-1", "above_valence_band_eV": 3.74, "below_conduction_band_eV": 2.59}]}, "ground_state": {"method": "r²SCAN", "program": "our DFT code", "energy_above_hull_meV_per_atom": 16, "magnetic_order": "none"}, "notes_on_the_results": {"notes": ["VASP then relaxed the perfect cell and five of the defect's structures in HSE06, on the same lattice. The perfect cell's atoms moved by up to 0.02 Å, which gained 0.00 eV, and the defect's structures were given the same moves beforehand. The valence-band top is the perfect cell's highest level, moved by r²SCAN's step from its k-point to the true top. The gap of 6.33 eV is HSE06's by our DFT code on r²SCAN's structure, plus the 0.02 eV by which relaxing widened it at the cell's k-point.", "With r²SCAN, VASP also relaxed the states that are stable or nearly so in a larger supercell, of 200 atoms whose images lie 15.8 Å apart, and corrected them likewise. That changed their energies by −0.01 eV at +1, +0.07 eV at 0, +0.08 eV at −1, +0.08 eV at −2 and +0.10 eV at −3. HSE06 wasn't run in that cell, and its energies at those charges are given the same changes.", "As the Fermi level rises through the gap, the defect's charge seems to go from +1 to −1, then −2, then −3. (+1/−1) lies 3.74 eV above the valence-band top and 2.59 eV below the conduction-band bottom. It takes more than one electron at once (negative U), and there the charge 0 lies 1.54 eV higher. (−1/−2) isn't settled, and came out 5.56 eV above the valence-band top and 0.78 eV below the conduction-band bottom. (−2/−3) isn't settled, and came out 5.75 eV above the valence-band top and 0.58 eV below the conduction-band bottom.", "Counting from the valence-band top, the study from r²SCAN's energies, in HSE06's gap of 6.31 eV on r²SCAN's structure, has (+1/−1) at 3.68 eV; (−1/−2) at 5.48 eV; (−2/−3) at 5.73 eV. Not all of that study's levels are settled.", "At a charge of +1, it has 1 O at 0.99 Å. At a charge of −1, it has 2 Y at 2.32 to 2.34 Å, 4 O at 2.39 to 2.77 Å and 2 La at 2.41 to 2.51 Å. At a charge of −2, with one unpaired electron and 63% of the atoms' spin on one Y and one La, it has 2 Y at 2.18 Å, 3 O at 2.36 to 2.50 Å and 2 La at 2.45 to 2.56 Å, and one O atom has moved 1.0 Å away from it. At a charge of −3, it has 2 Y at 2.15 Å, 3 O at 2.33 to 2.60 Å and 2 La at 2.47 to 2.54 Å, and one O atom has moved 1.1 Å away from it.", "The defect's own relaxation in HSE06 gained 0.02 eV at +1, 0.15 eV at 0, 0.03 eV at −1, 0.03 eV at −2 and 0.04 eV at −3.", "From H₂ gas at 1000 K and 1 bar, whatever else that would form, H⁺ costs −2.10 eV with the Fermi level at the valence-band top.", "The following capture's numbers are only for information, and aren't settled, since one of its two states isn't counted as stable. At a charge of −2 the defect can capture a hole from the valence-band top, which frees 5.56 eV. The atoms then move, by 10.0 amu^½ Å in mass-weighted distance, and give 1.22 eV to phonons, so the emission peaks at 4.34 eV. Of that relaxation, 0.37 eV is the correction for the cell's size, mostly for the ions' polarisation beyond it. The motion and its forces are only those within the cell. By the forces that set off that motion, the phonons' mean energy is 53 meV, and so the Huang–Rhys factor is 23. That makes the band 0.60 eV wide at half its height in the cold, and 0.68 eV at 300 K. The two states' parabolas cross 3.9 eV up, which is the classical barrier to capture without light. Any error in HSE06's gap passes into these energies.", "At a charge of −3 at least one starting structure didn't settle, or rearranged the whole cell, and is left out. Much of the conduction-band bottom lies on La, whose 4f levels r²SCAN misplaces, so the defect's levels are less sure than usual.", "In r²SCAN another spin lay about as low at a charge of −3. The hybrid wasn't run with that spin, so such a charge may be more stable than it seems here.", "HSE06 often makes so wide a gap too narrow, by a few tenths of an eV or, in the widest, by over 2 eV, so levels may lie further from one edge or both than is given, and one just inside the true gap may be missed."]}, "run_times": {"this_property": ["Our DFT code, r²SCAN single point (20 atoms, 36 k-points): 6 s on 4 vCPUs (AMD EPYC 9R45).", "Our DFT code, HSE06 single point with band energies (20 atoms, 24 k-points, bands at 8 k-points): 1.9 min on 16 vCPUs (AMD EPYC).", "Our DFT code, r²SCAN single point with band energies (20 atoms, 64 k-points, bands at 4 k-points): 11 s on 4 vCPUs (AMD EPYC).", "Our DFT code, r²SCAN DFPT Γ-point phonons, permittivity and Born charges with their ground state (20 atoms, 36 k-points, further k-points of its own for the field's response): 5 s on one H100 GPU.", "pydefect, finite-size charge corrections, 46 runs: 1 to 3 s each on 4 vCPUs, summing to 1.8 min.", "Its runs, timed or not, include those on the perfect crystal, and the semilocal search for the defect's structures."]}}